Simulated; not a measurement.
{"formula": "RbCaFe4As4", "space_group": "P4/mmm", "property": "magnetocrystalline anisotropy and orbital moments", "method": {"name": "r²SCAN with spin–orbit coupling, in the projected form, by second variation, summed by tetrahedra, without the spins' canting", "program": "dft", "known_error": "On 20 ferromagnetic metals in our tests, given their measured structures and orders, it had the measured easy direction for 16 and the anisotropy constant within a factor of two for 10, but another order can reverse its sign. r²SCAN has no unique form for spins that can tilt. On 60 random magnets with small cells, in the DFT code but with smearing, older PAW data and coarser k-meshes, the spin–orbit part in its multicollinear form, which we trust less, differed from the projected form's by a median of 21%, and had the other sign for 6."}, "notes": ["These values belong to the calculated collinear order, which may well not be the real one, and another order would have others.", "In the calculated order, spins are opposed in half of the Fe–Fe pairs at 2.77 Å and in all at 3.91 Å. The real crystal's pattern can be another.", "The anisotropy is for 0 K, and includes the dipolar energy. We haven't tested the orbital moments against measurements.", "The remaining notes are on the crystal's structure and ground state.", "r²SCAN puts the magnetic metals Cr, Fe and Co too low in energy beside many of their compounds, so one that has been made can seem unstable, most of all where that element is among its competing phases.", "In square sheets of Fe in tetrahedra, r²SCAN gives moments that are too large, and often a gap. Real crystals with such sheets are mostly metals, with smaller moments or, as in FeSe and LiFeAs, no magnetic order.", "r²SCAN can give a metal moments that are too large, or that the real one lacks, and can choose the wrong order."], "caution": "The crystal's structure or ground state is in some doubt; see the notes after the results.", "structure": {"cell": {"a": 3.911, "c": 13.468}, "sites": [["Rb", "1a", 0, 0, 0], ["Ca", "1d", 0.5, 0.5, 0.5], ["Fe", "4i", 0, 0.5, 0.272], ["As", "2g", 0, 0, 0.3804], ["As", "2h", 0.5, 0.5, 0.1669]], "relaxed_in": "r²SCAN", "starting_structure": "a calculated one from the Materials Project"}, "values": {"anisotropy_constant_MJ_per_m3": 0.23, "anisotropy_energy_meV_per_magnetic_atom": 0.075, "easy_axis": "c", "hard_axis": "[110]", "direction_is_clear_of_the_k_point_error": true, "orbital_moments_μB": {"spins along c": {"Fe": 0.068}, "spins along [1 −1 0]": {"Fe": 0.067}}}, "ground_state": {"method": "r²SCAN", "program": "dft", "energy_above_hull_meV_per_atom": 25, "magnetic_order": "antiferromagnetic"}, "notes_on_the_results": {"notes": ["Spin–orbit coupling is added to the collinear state by second variation. In r²SCAN the spin moments within atomic spheres are Fe ±2.86 μB.", "The easiest direction is c. Spins along [1 −1 0] cost 0.075 meV per magnetic atom more, and along [110], the hardest, 0.079. The barrier between the first two is K = 0.232 MJ/m³, to within about 0.064 from the k-points and how they are summed. The order has less symmetry than the crystal, and these directions are for one of its domains.", "In meV per magnetic atom, the energy along [1 −1 0] less that along c is made of +0.161 from spin–orbit coupling in second variation with smearing, −0.041 from removing the smearing and −0.046 from the dipolar fields between the atoms (without a sample's shape). Half the change in each element's spin–orbit energy is Rb +0.001, Ca +0.000, Fe +0.272, As −0.114. That splits what two elements cause together equally between them, and would add up to the first part if second order were exact.", "Orbital moments are means over a site's atoms, projected on orthogonalised (Löwdin) atomic orbitals, in second variation, and positive where parallel to the atom's spin.", "The dipolar part is summed over the spin density of the run without spin–orbit coupling. It leaves out each atom's field on itself, taking an atom to be all the points that lie nearest to it. With touching spheres as the atoms, it would be −0.044 meV per magnetic atom, in place of −0.046.", "In its projected form, r²SCAN sees the spin density only along the direction that is being tested, so a tilt of the spins away from that direction has no exchange field. Symmetry lets the spins cant when they lie along some of these directions. The projected form leaves out the energy of that canting, which can exceed the whole anisotropy, and reverse its sign.", "The finest k-mesh has 1,176 points. The directions' energies are summed on it by tetrahedra, which have no smearing but converge more slowly with the k-mesh. The density, the spin and orbital moments and the elements' shares have a Gaussian smearing of 0.1 eV. The PAW data and the cutoff, of 561 eV, are the defaults of the DFT code.", "The remaining notes are on the crystal's structure and ground state.", "In its magnetic order, a distortion strains the crystal by up to 1.7%, which is averaged out in the structure that is given."]}, "run_times": {"this_property": ["r²SCAN single point (20 atoms, 147 k-points, spin-polarised): 52 s on 8 vCPUs (Intel Xeon).", "NumPy and SciPy, dipolar sum over the spin density: 13 s on 8 vCPUs (Intel Xeon).", "r²SCAN single point with force-theorem magnetic anisotropy, continued from the converged state (20 atoms, 147 k-points, 1,176-point k-mesh for the non-self-consistent bands, spin-polarised): 20 min on 8 vCPUs (Intel Xeon).", "Together these used 2.8 vCPU-hours."]}}